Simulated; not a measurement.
{"formula": "NdNi2B2C", "space_group": "I4/mmm", "property": "relaxed structure and formation energy", "method": {"name": "r²SCAN", "program": "our DFT code", "known_error": "On compounds of trivalent lanthanides with 4f in the core in our tests, it missed measured volumes by 1.5% and five formation enthalpies by 0.1 eV per atom on average. Its competing phases and elements may have used one too. Put on one zero, their energies agreed within 0.13 meV per atom in nine of ten, but about one magnetic run in fifty ended in another state."}, "notes": ["A learned potential took the relaxation's first steps, and DFT finished it. No distortion of lower symmetry was looked for, except any that an order of spins or orbitals brings, so the crystal may be unstable against one.", "The hull is built from a list of measured and predicted phases of these elements, in the same method. Most of those were relaxed by a learned potential and then loosely by DFT, which in a few left the potential's cell as it was.", "The states at the Fermi level are averaged over about 0.1 eV.", "Our list of phases has no other structure of this formula, so none was compared.", "Nd is calculated as trivalent, with its 4f electrons held in the core, so their moment and levels are left out. Its PAW file is pslibrary's, regenerated with an added f projector that was set by agreement with VASP.", "Holding 4f in the core leaves false steps in formation energy from one lanthanide to the next. The energy above the hull mostly cancels these steps. A frozen 4f shell overstates the lanthanides' contraction."], "values": {"formation_energy_eV_per_atom": -0.494, "energy_above_hull_meV_per_atom": 0, "band_gap_eV": 0.0, "states_at_fermi_level_per_eV_per_atom": 0.36, "unenhanced_sommerfeld_coefficient_mJ_per_K2_per_mol_of_atoms": 0.84, "density_g_per_cm3": 7.25, "volume_Å3_per_atom": 11.27, "magnetic_order_without_4f_moments": "none", "dimensions_of_bonding": 3, "is_polar": false, "nearest_neighbours_Å": {"B–C": 1.5, "Ni–B": 2.09, "Nd–C": 2.6}, "neighbours": {"Nd": "4 C at 2.60 Å, 10 B (8 at 3.00 and 2 at 3.50 Å), 8 Ni at 3.10 Å and 4 Nd at 3.68 Å", "Ni": "4 B at 2.09 Å, 4 Ni at 2.60 Å and 4 Nd at 3.10 Å [NiB₄ tetrahedron, angles 103 to 123°]", "B": "1 C at 1.50 Å and 4 Ni at 2.09 Å", "C": "2 B at 1.50 Å (180° apart) and 4 Nd at 2.60 Å"}, "lowest_mixture_of_other_formulas": [{"formula": "NdNi2B2", "space_group": "C2/c", "share_of_atoms": 0.347, "formation_energy_eV_per_atom": -0.514, "structure_is_by_analogy": true}, {"formula": "NdB2C2", "space_group": "P4/mbm", "share_of_atoms": 0.278, "formation_energy_eV_per_atom": -0.504, "structure_is_from": "the Materials Project"}, {"formula": "NdNi12B6", "space_group": "Cmc2_1", "share_of_atoms": 0.264, "formation_energy_eV_per_atom": -0.404, "structure_is_from": "the Materials Project"}, {"formula": "NdNiC2", "space_group": "Amm2", "share_of_atoms": 0.111, "formation_energy_eV_per_atom": -0.36, "structure_is_from": "the Materials Project"}], "energy_above_that_mixture_meV_per_atom": -29}, "structure": {"cell": {"a": 3.678, "c": 9.995}, "sites": [["Nd", "2a", 0, 0, 0], ["Ni", "4d", 0, 0.5, 0.25], ["B", "4e", 0, 0, 0.3504], ["C", "2b", 0, 0, 0.5]], "relaxed_in": "r²SCAN", "before_relaxation": {"source": "a calculated one from the Materials Project", "space_group": "I4/mmm", "cell": {"a": 3.681, "c": 9.972}, "sites": [["Nd", "2a", 0, 0, 0], ["Ni", "4d", 0, 0.5, 0.25], ["B", "4e", 0, 0, 0.35], ["C", "2b", 0, 0, 0.5]]}}, "measured": ["The measured magnetic order of its Nd atoms is antiferromagnetic, in a commensurate pattern (quoted by El Massalami et al., arXiv:cond-mat/0302526, 2003). The calculation holds the 4f electrons of Nd in the core, and so leaves out their moments.", "The measured ordered moment of its Nd atoms is 2.1 μB, at 1.5 K, by neutron diffraction, on a polycrystal (Lynn et al., Physical Review B, 1997). The calculation holds the 4f electrons of Nd in the core, and so leaves out their moments.", "A real order can be non-collinear, or repeat over a longer distance than any of the few arrangements that are calculated."], "notes_on_the_results": {"notes": ["Through its 4 C, Nd shares edges with 4 Nd, and corners with 4 Nd (Nd–C–Nd 180°). That count leaves out Ni and B.", "The formation energy is relative to double hcp Nd, ferromagnetic fcc Ni, α-rhombohedral B and graphite.", "The relaxed crystal is itself among the listed phases, one from the Materials Project, and the Materials Project or the COD lists a sample in its space group.", "No lower state came from starting with parallel or opposed spins."]}, "run_times": {"relaxation_and_ground_state": ["The learned potential PET-OMat, first guess at the structure, which DFT may not use (6 atoms): 8 s on 4 vCPUs (AMD EPYC).", "Our DFT code, r²SCAN single point, 11 runs: from 4 s (6 atoms, 512 k-points, light settings) to 22 s (12 atoms, 256 k-points, spin-polarised, light settings) on 4 vCPUs, summing to 2.6 min.", "Our DFT code, r²SCAN relaxation (6 atoms, 576 k-points, 6 steps): 9 s on 4 vCPUs (AMD EPYC).", "Our DFT code, r²SCAN single point with band energies (6 atoms, 800 k-points, bands at 284 k-points): 12 s on 4 vCPUs (AMD EPYC).", "Together these used 12 vCPU-minutes."]}}